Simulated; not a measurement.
{"formula": "MnPd3Ag", "space_group": "P2_1/m", "property": "Bader charges", "method": {"name": "r²SCAN, with Bader's analysis of the density", "program": "our DFT code", "known_error": "In our tests on over 100 crystals, our DFT code's and VASP's mean charges of an element differed by 0.01 e in the median, and by about 0.3 e at most, in perchlorates, where our DFT code's match a calculation with all the electrons."}, "notes": ["A Bader charge is not an oxidation state: in a salt it's usually smaller, and in an alloy it also counts how the atoms share the space.", "Our own script averages the atoms' charges, and gives any maximum of the density on a bond between two like atoms of a non-metal or metalloid to those atoms.", "Electrons between the atoms, as in an electride, count as an atom's unless the density has a maximum there.", "The remaining notes are on the crystal's structure and ground state.", "A non-collinear magnetic order, of which none was calculated, may be lower.", "r²SCAN can give a metal moments that are too large, or that the real one lacks, and can choose the wrong order."], "values": {"mean_charges_e": {"Mn": 0.95, "Pd": -0.32, "Ag": 0.02}, "mean_basin_volumes_Å3": {"Mn": 11.3, "Pd": 16.7, "Ag": 15.7}}, "structure": {"cell": {"a": 4.853, "b": 4.542, "c": 7.39, "beta": 109.11}, "sites": [["Mn", "2e", 0.2378, 0.25, 0.3074], ["Pd", "2e", 0.0299, 0.25, 0.8991], ["Pd", "2e", 0.4338, 0.25, 0.695], ["Pd", "2e", 0.8347, 0.25, 0.4986], ["Ag", "2e", 0.634, 0.25, 0.1007]], "relaxed_in": "r²SCAN", "starting_structure": "a calculated one from the Alexandria database"}, "ground_state": {"method": "r²SCAN", "program": "our DFT code", "energy_above_hull_meV_per_atom": 43, "magnetic_order": "antiferromagnetic"}, "run_times": {"this_property": ["Our DFT code, r²SCAN single point with Bader charges (20 atoms, 280 k-points, spin-polarised): 2.4 min on 16 vCPUs (AMD EPYC)."]}}